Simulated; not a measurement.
{"material": "ZrO2 with Sb on 18.8% of the cation sites and compensating vacancies on 4.69% of the O sites, stress-free", "series": ["ZrO2 with 6 X on cation sites and 3 anion vacancies, in a cell of 32 formula units, stress-free: the element X changes", "Fluorite oxides with 6 Sb on cation sites and 3 anion vacancies, in a cell of 32 formula units, stress-free: the host changes", "ZrO2 with 2n Sb on cation sites and n anion vacancies, in a cell of 32 formula units, stress-free: the number n changes"], "method": "Plane-wave PAW DFT in our DFT code, with static nuclei, in a neutral periodic cell of 32 formula units, Zr26Sb6O61. Structures were searched with the learned potential PET-MAD, which also proposed the steps, and relaxed on r²SCAN+rVV10's forces at the k-point (¼, ¼, ¼). Values in r²SCAN, PBEsol and LDA are each relaxed again in that functional, on its own lattice, and HSE06's are single points on the r²SCAN+rVV10 structures. Energies, gaps and charges are taken on four k-points that include Γ, after a search for lower electronic states, which also tries spin in the main method, and in the others if the gap is narrow. A gap is between the last filled and the first empty level there, a defect's included. The smooth cutoff is centred at 570 eV, or 510 eV in HSE06. The cell's edges are free and its angles held, but for the monoclinic phase's own. The polar phase's long axis is a, its polar and spacer layers alternate along b, and its polar axis is c. Space groups are those of the pure oxides. Each phase was tested for a plateau by relaxing its atoms further, towards 0.001 eV/Å, and then its cell if they moved, and any fall of over 0.5 meV per formula unit was kept. The cations are in one fixed quasi-random arrangement. Coordinations are Hoppe's effective ones, with their weighted bond lengths. PET-MAD tried each compensating vacancy or guest anion on each site in turn, separately in each stress-free phase. With several such vacancies that reaches only a few of their arrangements, so a phase's lowest one may lie several to tens of meV per formula unit under the one that is given. The search for the tetragonal phase leans against forms in which Hf and Zr lose their eighth bond, and of two searches for a sevenfold phase, one that keeps it whole is preferred to one that half collapses. Two cells' levels are lined up by the mean electrostatic potential at their O atoms. There is no vibrational, surface or interface energy.", "known_errors": ["The checks against measurements give mean differences, for r²SCAN+rVV10 unless another method is named. Our marks were set beforehand. A value's is in brackets, and changes between compositions or stresses have to be within 50% of their size, with 80% going the right way.", "The polar phase's lattice constants, against measured ones of HfO2 with Ce, Y or Zr and of ZrO2: 0.6% off on 16 values (mark 1%). This met our marks.", "The HSE06 gap, against a film of Hf0.5Zr0.5O2: 6% too high on 1 value (mark 10%). This met our marks.", "The tetragonal phase's energy over the monoclinic's at 0 K, against the heats of that change in hot HfO2 and ZrO2: 28% too high on 2 values (mark 30%); the change is 98% off. This missed our marks.", "Whether the dopants with which one lab found a high remanent polarisation (Y, La, Sr, Ba, Nd, Sm and Er) favour polar over monoclinic HfO2, at 6.25%, more than those with a low one (Al, Ga, In, Mg, Co and Ni): 42 of 42 pairs go the right way. This met our marks. The order within either group wasn't tested.", "Which way HfO2's phases move with more Y, Sr, Ba, Mg or Ce, against experiment: 5 of 6 go the right way. This met our marks. The wrong one is Mg's.", "Other dopants weren't checked, nor the effects of vacancies or strain.", "VASP's r²SCAN+rVV10 differs by 6% on 23 energies (of 36 meV per formula unit on average).", "In undoped crystals, on 33 energies (of 47 meV per formula unit on average), the differences from the RPA are 6% for r²SCAN+rVV10, 33% for r²SCAN, 13% for PBEsol, 35% for LDA and 50% for HSE06.", "A doped cell's stress-free phases are searched twice, the second time harder. So a lower form may remain.", "Another quasi-random arrangement of the dopants changed 84 energies between phases by 24% on average, and 28 meV per formula unit at most."], "doubts": ["Some of these results are doubtful; see the notes after them."], "energy_over_the_polar_phase_meV_per_formula_unit": {"monoclinic (P2₁/c)": {"r²SCAN+rVV10": 7.3, "r²SCAN": -7.4, "PBEsol": -5.5, "LDA": 5.9, "HSE06": -21.5, "methods_agree_on_the_sign": "no"}, "antipolar orthorhombic (Pbca)": {"r²SCAN+rVV10": 23.5, "r²SCAN": 29.9, "PBEsol": 18.8, "LDA": 12.8, "HSE06": 35.9, "methods_agree_on_the_sign": "yes"}, "tetragonal (P4₂/nmc)": {"r²SCAN+rVV10": -31.9, "r²SCAN": -27.4, "PBEsol": -28.1, "LDA": -39.2, "HSE06": -26.3, "methods_agree_on_the_sign": "yes"}}, "lowest_of_these": {"r²SCAN+rVV10": "tetragonal", "r²SCAN": "tetragonal", "PBEsol": "tetragonal", "LDA": "tetragonal", "HSE06": "tetragonal"}, "r²SCAN+rVV10_over_the_polar_phase_in_two_other_quasi_random_arrangements_searched_once_meV_per_formula_unit": [{"monoclinic": -6.8, "antipolar": 29.2, "tetragonal": -7.0}, {"monoclinic": -48.9, "antipolar": -2.9, "tetragonal": -39.8}], "changes": {"from": "ZrO2, stress-free", "the monoclinic (P2₁/c) phase's energy over the polar phase's, in meV per formula unit": {"r²SCAN+rVV10": 41.5, "r²SCAN": 43.0, "PBEsol": 47.2, "LDA": 45.4, "HSE06": 41.2, "methods_agree_on_the_sign": "yes"}, "the antipolar orthorhombic (Pbca) phase's energy over the polar phase's, in meV per formula unit": {"r²SCAN+rVV10": 37.3, "r²SCAN": 39.9, "PBEsol": 30.0, "LDA": 26.0, "HSE06": 43.3, "methods_agree_on_the_sign": "yes"}, "the tetragonal (P4₂/nmc) phase's energy over the polar phase's, in meV per formula unit": {"r²SCAN+rVV10": -58.7, "r²SCAN": -57.8, "PBEsol": -54.1, "LDA": -49.3, "HSE06": -58.0, "methods_agree_on_the_sign": "yes"}, "the polar phase's gap, in eV": {"r²SCAN+rVV10": -1.73, "r²SCAN": -1.65, "PBEsol": -1.59, "LDA": -1.68, "HSE06": -2.15, "methods_agree_on_the_sign": "yes"}, "the polar phase's last filled and first empty levels, in eV": {"HSE06": [1.69, -0.46]}}, "phases": {"polar orthorhombic (Pca2₁)": {"search": "PET-MAD relaxed 323 starts, of which 220 kept this phase, and r²SCAN+rVV10 refined 14.", "r²SCAN+rVV10": {"a_b_c_A": [5.347, 5.101, 5.137], "volume_per_cation_site_A3": 35.03, "by_element": {"Sb": {"coordination": 4.3, "bond_A": 2.117, "bader_charge_e": 1.99}, "Zr": {"coordination": 6.4, "bond_A": 2.136, "bader_charge_e": 2.68}, "O": {"coordination": 3.2, "bond_A": 2.135, "bader_charge_e": -1.34}}, "mean_anion_shifts_from_fluorite_A": {"tetragonal_along_a": 0.372, "polar_along_c": 0.238, "antipolar_along_c": 0.287}, "rms_shift_from_the_pure_phase_A": 0.19}, "r²SCAN": {"a_b_c_A": [5.369, 5.115, 5.154]}, "PBEsol": {"a_b_c_A": [5.331, 5.093, 5.128]}, "LDA": {"a_b_c_A": [5.281, 5.056, 5.086]}, "gap_eV": {"r²SCAN+rVV10": 2.67, "r²SCAN": 2.75, "PBEsol": 2.28, "LDA": 2.22, "HSE06": 3.37}, "lowest_sites_found": [{"what": "anion vacancy", "bonded_sites": ["Sb", "Sb", "Zr"], "nearest_dopant_A": 2.1, "nearest_vacancy_A": 5.3}, {"what": "anion vacancy", "bonded_sites": ["Sb", "Sb", "Zr", "Zr"], "nearest_dopant_A": 2.1, "nearest_vacancy_A": 5.4}, {"what": "anion vacancy", "bonded_sites": ["Sb", "Zr", "Zr"], "nearest_dopant_A": 2.1, "nearest_vacancy_A": 5.3}]}, "monoclinic (P2₁/c)": {"search": "PET-MAD relaxed 259 starts, of which 219 kept this phase, and r²SCAN+rVV10 refined 14.", "r²SCAN+rVV10": {"a_b_c_A": [5.413, 5.218, 5.185], "angles_deg": [90.0, 90.0, 98.2], "volume_per_cation_site_A3": 36.24, "by_element": {"Sb": {"coordination": 4.0, "bond_A": 2.087, "bader_charge_e": 1.99}, "Zr": {"coordination": 6.5, "bond_A": 2.136, "bader_charge_e": 2.68}, "O": {"coordination": 3.2, "bond_A": 2.133, "bader_charge_e": -1.34}}}, "r²SCAN": {"a_b_c_A": [5.432, 5.238, 5.193], "angles_deg": [90.0, 90.0, 98.2]}, "PBEsol": {"a_b_c_A": [5.396, 5.209, 5.187], "angles_deg": [90.0, 90.0, 98.5]}, "LDA": {"a_b_c_A": [5.344, 5.165, 5.155], "angles_deg": [90.0, 90.0, 98.6]}, "gap_eV": {"r²SCAN+rVV10": 2.13, "r²SCAN": 2.26, "PBEsol": 1.81, "LDA": 1.71, "HSE06": 2.79}, "last_filled_and_first_empty_levels'_shifts_from_the_polar_phase_eV": {"HSE06": [0.2, -0.37]}, "lowest_sites_found": [{"what": "anion vacancy", "bonded_sites": ["Sb", "Sb", "Zr"], "nearest_dopant_A": 2.0, "nearest_vacancy_A": 3.0}, {"what": "anion vacancy", "bonded_sites": ["Sb", "Sb", "Zr", "Zr"], "nearest_dopant_A": 2.2, "nearest_vacancy_A": 2.7}, {"what": "anion vacancy", "bonded_sites": ["Sb", "Sb", "Zr", "Zr"], "nearest_dopant_A": 2.2, "nearest_vacancy_A": 2.7}]}, "antipolar orthorhombic (Pbca)": {"search": "PET-MAD relaxed 291 starts, of which 241 kept this phase, and r²SCAN+rVV10 refined 17.", "r²SCAN+rVV10": {"a_b_c_A": [5.294, 5.09, 5.133], "volume_per_cation_site_A3": 34.58, "by_element": {"Sb": {"coordination": 4.3, "bond_A": 2.129, "bader_charge_e": 1.99}, "Zr": {"coordination": 6.6, "bond_A": 2.146, "bader_charge_e": 2.68}, "O": {"coordination": 3.3, "bond_A": 2.143, "bader_charge_e": -1.34}}}, "r²SCAN": {"a_b_c_A": [5.308, 5.11, 5.151]}, "PBEsol": {"a_b_c_A": [5.28, 5.071, 5.132]}, "LDA": {"a_b_c_A": [5.239, 5.035, 5.082]}, "gap_eV": {"r²SCAN+rVV10": 2.24, "r²SCAN": 2.36, "PBEsol": 1.79, "LDA": 1.73, "HSE06": 2.93}, "last_filled_and_first_empty_levels'_shifts_from_the_polar_phase_eV": {"HSE06": [0.25, -0.18]}, "lowest_sites_found": [{"what": "anion vacancy", "bonded_sites": ["Sb", "Sb", "Zr"], "nearest_dopant_A": 2.0, "nearest_vacancy_A": 2.7}, {"what": "anion vacancy", "bonded_sites": ["Sb", "Sb", "Zr"], "nearest_dopant_A": 2.0, "nearest_vacancy_A": 2.7}, {"what": "anion vacancy", "bonded_sites": ["Sb", "Sb", "Zr", "Zr"], "nearest_dopant_A": 2.2, "nearest_vacancy_A": 5.2}]}, "tetragonal (P4₂/nmc)": {"search": "PET-MAD relaxed 259 starts, of which 225 kept this phase, and r²SCAN+rVV10 refined 6.", "r²SCAN+rVV10": {"a_b_c_A": [5.145, 5.244, 5.137], "volume_per_cation_site_A3": 34.65, "by_element": {"Sb": {"coordination": 3.8, "bond_A": 2.086, "bader_charge_e": 2.0}, "Zr": {"coordination": 6.4, "bond_A": 2.142, "bader_charge_e": 2.69}, "O": {"coordination": 3.1, "bond_A": 2.137, "bader_charge_e": -1.34}}, "rms_shift_from_the_pure_phase_A": 0.31, "share_of_Hf_and_Zr_with_eight_bonds_of_those_that_vacancies_allow": 0.55}, "r²SCAN": {"a_b_c_A": [5.16, 5.265, 5.153]}, "PBEsol": {"a_b_c_A": [5.135, 5.223, 5.128]}, "LDA": {"a_b_c_A": [5.093, 5.169, 5.086]}, "gap_eV": {"r²SCAN+rVV10": 3.19, "r²SCAN": 3.25, "PBEsol": 2.86, "LDA": 2.81, "HSE06": 3.99}, "last_filled_and_first_empty_levels'_shifts_from_the_polar_phase_eV": {"HSE06": [-0.14, 0.48]}, "lowest_sites_found": [{"what": "anion vacancy", "bonded_sites": ["Sb", "Sb", "Sb", "Zr"], "nearest_dopant_A": 2.1, "nearest_vacancy_A": 3.3}, {"what": "anion vacancy", "bonded_sites": ["Sb", "Sb", "Zr", "Zr"], "nearest_dopant_A": 2.1, "nearest_vacancy_A": 3.3}, {"what": "anion vacancy", "bonded_sites": ["Sb", "Zr", "Zr", "Zr"], "nearest_dopant_A": 2.1, "nearest_vacancy_A": 6.6}]}, "non-polar orthorhombic (Pbcn)": {"search": "PET-MAD relaxed 523 starts, of which 38 kept this phase, and r²SCAN+rVV10 refined 3.", "not_found": "In r²SCAN+rVV10 it relaxed to a structure nearer to the tetragonal phase. It ended 0.31 Å rms from the pure tetragonal phase, with 0 atoms over 0.7 Å from its sites, and 14% of the way to the polar phase. That end lies at -2.2 meV per formula unit from the polar phase."}}, "r²SCAN+rVV10_structure_of_the_polar_phase": {"cell_A": [[10.693, 0.0, 0.0], [0.0, 10.202, 0.0], [0.0, 0.0, 10.275]], "fractional_positions": {"Sb": "0.0170 0.9893 0.0049; 0.2292 0.5065 0.2550; 0.4821 0.2611 0.2617; 0.5256 0.5046 0.5259; 0.4815 0.7521 0.7441; 0.7259 0.5107 0.2602", "Zr": "0.0137 0.0074 0.4985; 0.9969 0.2459 0.2628; 0.9813 0.2391 0.7540; 0.0091 0.5119 0.0022; 0.0166 0.5063 0.5009; 0.9870 0.7436 0.2502; 0.9894 0.7448 0.7507; 0.2406 0.0109 0.2426; 0.2345 0.0074 0.7453; 0.2628 0.2284 0.9881; 0.2650 0.2347 0.5019; 0.2235 0.4926 0.7646; 0.2696 0.7370 0.9988; 0.2639 0.7497 0.4886; 0.5137 0.0099 0.9988; 0.5152 0.0088 0.4930; 0.4815 0.2375 0.7478; 0.5164 0.5126 0.9895; 0.4875 0.7425 0.2444; 0.7333 0.0201 0.2440; 0.7326 0.0063 0.7450; 0.7565 0.2377 0.9848; 0.7679 0.2391 0.5021; 0.7462 0.5070 0.7561; 0.7633 0.7465 0.9977; 0.7708 0.7480 0.4958", "O": "0.1489 0.1727 0.1425; 0.1161 0.1354 0.3799; 0.1362 0.1375 0.6234; 0.1257 0.1529 0.8664; 0.0328 0.4200 0.1828; 0.1730 0.3938 0.4234; 0.0639 0.4021 0.6789; 0.1750 0.4062 0.9413; 0.1425 0.6438 0.1246; 0.1125 0.6323 0.3698; 0.1674 0.6245 0.6184; 0.1117 0.6412 0.8735; 0.0771 0.9071 0.1772; 0.1772 0.9005 0.4173; 0.0701 0.9034 0.6703; 0.1779 0.9071 0.9241; 0.3658 0.0872 0.1036; 0.3608 0.0953 0.3787; 0.3859 0.1074 0.6215; 0.3666 0.1050 0.8634; 0.4311 0.3344 0.4393; 0.3178 0.3433 0.6784; 0.4255 0.3400 0.9364; 0.4023 0.6248 0.1048; 0.3489 0.6254 0.3543; 0.3590 0.5983 0.8663; 0.3216 0.8430 0.1700; 0.4374 0.8391 0.4285; 0.3131 0.8450 0.6663; 0.4294 0.8439 0.9102; 0.6319 0.1399 0.1112; 0.6146 0.1546 0.3662; 0.6343 0.1451 0.6198; 0.6083 0.1438 0.8689; 0.5572 0.4268 0.1893; 0.6710 0.4081 0.4420; 0.5680 0.4096 0.6980; 0.6821 0.4119 0.9364; 0.6427 0.6476 0.1217; 0.6263 0.6484 0.3654; 0.6711 0.6203 0.6129; 0.6187 0.6472 0.8712; 0.5689 0.9104 0.1736; 0.6831 0.9170 0.4240; 0.5665 0.9160 0.6749; 0.6817 0.9114 0.9210; 0.8594 0.1780 0.1455; 0.8680 0.1050 0.3777; 0.8869 0.1083 0.6231; 0.8508 0.1184 0.8632; 0.9242 0.3458 0.4274; 0.8174 0.3425 0.6739; 0.9238 0.3495 0.9227; 0.8976 0.6367 0.1140; 0.8691 0.6138 0.3768; 0.9079 0.6134 0.6265; 0.8644 0.6107 0.8748; 0.8269 0.8680 0.1664; 0.9336 0.8443 0.4235; 0.8188 0.8441 0.6731; 0.9307 0.8401 0.9178"}}, "notes_on_the_results": {"doubts": ["Of two searches for the stress-free antipolar phase, before any neutral vacancy was added, the less distorted cell was kept, which lay 20% of the way to another phase or variant. The other, at 28%, was 13 meV per formula unit lower in r²SCAN+rVV10.", "The cell that is listed as tetragonal is so only on average. It has distorted with the cell's own period, and only 55% of the Hf and Zr that could have eight bonds keep them. An undistorted tetragonal phase would lie higher."]}, "run_times": ["one phase's search with PET-MAD, and its r²SCAN+rVV10 relaxations in our DFT code, 20 runs (93 atoms): 722 to 10,802 s each on 8 vCPUs (AMD EPYC, Intel Xeon).", "tighter r²SCAN+rVV10 relaxations of the phases in our DFT code, 12 runs (93 atoms): 45 to 363 s each on 8 vCPUs (AMD EPYC, Intel Xeon).", "r²SCAN+rVV10 single points in our DFT code, with a search for lower electronic states and Bader charges (93 atoms): 1,090 s on 8 vCPUs (AMD EPYC).", "the phases, bands and saddle relaxed again in r²SCAN, in our DFT code, with steps from PET-MAD (93 atoms): 931 s on 8 vCPUs (AMD EPYC).", "tighter r²SCAN relaxations of the phases in our DFT code (93 atoms): 227 s on 8 vCPUs (AMD EPYC).", "r²SCAN single points in our DFT code, with a search for lower electronic states (93 atoms): 418 s on 8 vCPUs (AMD EPYC).", "the phases, bands and saddle relaxed again in PBEsol, in our DFT code, with steps from PET-MAD (93 atoms): 1,958 s on 8 vCPUs (Intel Xeon).", "tighter PBEsol relaxations of the phases in our DFT code (93 atoms): 386 s on 8 vCPUs (Intel Xeon).", "PBEsol single points in our DFT code, with a search for lower electronic states (93 atoms): 89 s on 8 vCPUs (AMD EPYC).", "the phases, bands and saddle relaxed again in LDA, in our DFT code, with steps from PET-MAD (93 atoms): 791 s on 8 vCPUs (AMD EPYC).", "tighter LDA relaxations of the phases in our DFT code (93 atoms): 130 s on 8 vCPUs (AMD EPYC).", "LDA single points in our DFT code, with a search for lower electronic states (93 atoms): 180 s on 8 vCPUs (Intel Xeon).", "HSE06 single points in our DFT code, with a search for lower electronic states (93 atoms): 2,377 s on 16 vCPUs (Intel Xeon).", "r²SCAN+rVV10 single points in our DFT code, with a search for lower electronic states, 2 runs (93 atoms): 271 to 505 s each on 8 vCPUs (Intel Xeon)."]}